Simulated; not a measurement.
{"formula": "V2O2F3", "space_group": "Cc", "property": "orbital make-up of the electronic states", "method": {"name": "r²SCAN+U (U = 1 eV on V), with Löwdin's projections of the states", "program": "our DFT code", "known_error": "In our tests on eleven compounds of Cr to Ni, VASP's U, which acts on other orbitals than our DFT code's, gave the d states 1 to 9 points more of the valence edge, in one made the lowest empty state another band's, and moved the d states' centre up by up to 0.4 eV and the anion's p down by up to 0.6 in the five where those were compared, while another choice of orbitals often changes a share by 10 to 60% of itself."}, "notes": ["Our DFT code projects the states on free atoms' orbitals, made orthogonal by Löwdin's method, and our own script averages over energy, so counts and shares are approximate.", "A shell's centre is the mean energy of the middle 80% of its filled states, over all its element's atoms, and its marks are the means around their 10% and 90% points. Its count includes its share of the bonds, so a formally empty shell has one too.", "What a shell has below the lowest energy that is counted, as in the 2s bands of N, O and F, is left out, so its count can be short.", "Energies are from the valence-band top, and states are counted down to −12 eV. A shell may have gaps between its marks, so its centre is a mean and needn't be a level. Weight in a distant band can pull a mark far out, and the centre too.", "The U lowers the filled states of the shell that it acts on and raises the empty ones, so these figures depend on its size.", "The shares of the highest filled and the lowest empty state are means over any states that are degenerate with them. Those within 0.3 eV can differ, since a flatter band nearby can outweigh that state.", "The rest of the states lies in shells that aren't named, such as most elements' outer s, or in no orbital, as between the atoms. Most metals' empty p shells aren't projected on, so their neighbours' counts and shares take in part of that weight.", "The remaining notes are on the crystal's structure and ground state.", "In our tests on five chlorides and bromides, the gap in r²SCAN with a U was up to 1.5 eV too narrow. We have tested no fluoride, whose gap may be several eV too narrow.", "r²SCAN+U can choose the wrong magnetic order, or give one to a crystal that really has none."], "caution": "The crystal's structure or ground state is in some doubt; see the notes after the results.", "values": {"filled_shells": {"V 3d": {"electrons_per_atom": 2.9, "centre_eV": -3.11, "lower_mark_eV": -6.5, "upper_mark_eV": -0.2}, "O 2p": {"electrons_per_atom": 4.9, "centre_eV": -4.22, "lower_mark_eV": -6.2, "upper_mark_eV": -2.7}, "F 2p": {"electrons_per_atom": 5.6, "centre_eV": -5.17, "lower_mark_eV": -6.7, "upper_mark_eV": -3.5}}, "shares_within_0.3_eV_of_the_valence_band_top_percent": {"V 3d": 83, "O 2p": 8, "F 2p": 8, "the rest": 2}, "shares_within_0.3_eV_of_the_conduction_band_bottom_percent": {"V 3d": 82, "O 2p": 12, "F 2p": 4, "the rest": 2}, "shares_of_the_highest_filled_state_percent": {"V 3d": 79, "O 2p": 13, "F 2p": 6, "the rest": 2}, "shares_of_the_lowest_empty_state_percent": {"V 3d": 89, "O 2p": 6, "F 2p": 3, "the rest": 2}}, "structure": {"cell": {"a": 9.677, "b": 5.036, "c": 7.126, "beta": 110.75}, "sites": [["V", "4a", 0, 0.0128, 0], ["V", "4a", 0.0907, 0.4866, 0.2395], ["O", "4a", 0.0036, 0.1676, 0.2675], ["O", "4a", 0.0794, 0.3133, 0.9754], ["F", "4a", 0.1736, 0.1841, 0.656], ["F", "4a", 0.2947, 0.389, 0.3687], ["F", "4a", 0.4174, 0.1865, 0.0814]], "relaxed_in": "r²SCAN+U (U = 1 eV on V)", "starting_structure": "a calculated one from the Alexandria database"}, "ground_state": {"method": "r²SCAN+U", "program": "our DFT code", "energy_above_hull_meV_per_atom": 40, "magnetic_order": "antiferromagnetic"}, "notes_on_the_results": {"notes": ["The remaining notes are on the crystal's structure and ground state.", "Another structure of this formula, one built by analogy with a form of Nb₂O₂F₃, in space group C2/c, lies 29 meV per atom below the crystal.", "The electrons with a U may settle in several states, and this is the lowest that a search found in this cell."]}, "run_times": {"this_property": ["Our DFT code, r²SCAN+U single point with density of states (28 atoms, 120 k-points, 594-point k-mesh for the density of states, spin-polarised): 2.6 min on 16 vCPUs (AMD EPYC)."]}}